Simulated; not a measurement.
{"material": "amorphous La₅₇Si₃₁Al₆Y₆ oxynitride with 29% N", "family": "amorphous high-κ oxides", "design": {"base": "La", "second": "Y", "second_percent": 6, "third": "Si", "third_percent": 31, "fourth": "Al", "fourth_percent": 6, "nitrogen": 29}, "nominal_atomic_percent": {"Al": 2.45, "La": 23.31, "N": 17.14, "O": 41.97, "Si": 12.68, "Y": 2.45}, "method": "One cell of this glass, which learned potentials quenched from the melt and DFT then relaxed. One cell's values scatter about the glass's. Springs kept the hot anions from pairing. So fast a quench leaves more disorder than a real glass has, and the composition may really crystallise or unmix. VASP then calculated the cells in r²SCAN+rVV10 at one k-point, without spin. A cell counts as relaxed if no force is over 0.15 eV/Å. A learned potential proposes how the ions follow a strain or a field, and directions in which it slides are pinned. That can leave one cell's modulus a fifth too high. The moduli are Voigt's averages, an upper bound. Neighbours are counted within 1.32 times the cation's usual distance to its three nearest anions, and their means are over the cations. The mean bond length averages each kind of bond's median. The formation energy is from the elements' crystals and molecules, whose runs had their own cutoff and k-meshes, with no correction. The electrons' responses are plain r²SCAN's. The spectrum is of independent electrons on a finer mesh, with the empty bands raised by HSE06's shift. Tauc's line is fitted where α is 30,000 to 200,000 per cm, and no gap is given where it ends well below the cells' lowest transitions. The index is at 633 nm, from ε∞ in a finite field, with that spectrum's dispersion.", "check_against_measurements": {"summary": "Against measurements on dense films and bulk glasses of oxides and oxynitrides, this method's mean error, and its root-mean-square error in a change, were: density 1% low and 5% (45 cases); Young's modulus 18% low and 21% (29 cases); index 1% high and 3% (34 cases); dielectric constant κ 3% low and 37% (76 cases); Tauc gap 13% low and 23% (31 cases, and 1 with no value). Over amorphous materials of all sorts, they were 1% high and 2% for 50 bond lengths, and 1% high and 13% for 53 coordination numbers. No formation energy or thermal conductivity was compared.", "properties": {"density": {"bar": "met", "least_change_taken_as_resolved": "12%"}, "Young's modulus": {"bar": "missed, with an error in a change of 21% (23% among films), against a bar of 11% and 64% for predicting no change", "least_change_taken_as_resolved": "26%"}, "refractive index": {"bar": "missed, with an error in a change of 4.1% among films, against a bar of 3.5% and 19% for predicting no change", "least_change_taken_as_resolved": "7%"}, "dielectric constant κ": {"bar": "missed, with an error in a change of 37% (45% among films), against a bar of 15% and 90% for predicting no change", "least_change_taken_as_resolved": "57%"}, "Tauc gap": {"bar": "missed, with an error in a change of 23%, against a bar of 9% and 39% for predicting no change", "least_change_taken_as_resolved": "26%"}, "mean bond length": {"bar": "missed, with an error in a change of 2.7% among films, against a bar of 2% and 22% for predicting no change", "least_change_taken_as_resolved": "4%"}, "mean coordination number": {"bar": "missed, with an error in a change of 13% (15% among films), against a bar of 10% and 69% for predicting no change", "least_change_taken_as_resolved": "17%"}}}, "known_limit": "In the comparison with measurements, five of nine films with much La or Zr had a calculated κ of 1.6 to 1.8 times the measured one, though two of LaLuO₃ had a third too little. So a rise in κ that comes from adding either may not be real.", "atoms_in_the_cell": {"Al": 3, "La": 23, "N": 17, "O": 42, "Si": 12, "Y": 3}, "density_g_per_cm3": 5.373, "youngs_modulus_gpa": 92.303, "mean_coordination": 5.659, "mean_bond_length_angstrom": 2.283, "formation_energy_ev_per_atom": -2.919, "static_dielectric_constant": 20.676, "refractive_index": 2.092, "tauc_gap_ev": 3.679, "bulk_modulus_gpa": 92.946, "shear_modulus_gpa": 34.584, "electronic_dielectric_constant": 4.211, "hse06_gap_between_levels_at_gamma_ev": 3.614, "failures": [], "structure_from_the_learned_potential": {"cubic_cell_side_angstrom": 11.421, "positions_angstrom": {"Al": [[4.687, 7.755, 7.345], [5.227, 7.871, 4.21], [6.116, 9.928, 6.06]], "La": [[0.321, 7.62, 4.475], [8.267, 3.193, 0.034], [9.72, 1.865, 7.927], [2.534, 2.007, 1.873], [2.157, 2.35, 8.729], [5.495, 4.535, 3.174], [10.869, 5.395, 7.776], [6.067, 3.975, 8.118], [0.428, 11.074, 6.017], [0.266, 7.95, 0.753], [8.124, 7.225, 9.994], [0.235, 8.819, 8.688], [8.171, 3.393, 4.794], [8.567, 9.176, 3.719], [8.817, 6.131, 2.513], [6.259, 0.528, 9.641], [2.875, 5.945, 9.75], [3.329, 5.082, 6.185], [6.356, 1.033, 2.311], [9.18, 10.751, 0.09], [7.63, 6.519, 6.282], [0.059, 2.71, 4.689], [4.361, 1.472, 5.456]], "N": [[3.503, 8.838, 8.334], [9.938, 4.226, 3.339], [6.409, 8.425, 7.082], [10.408, 2.646, 1.014], [10.732, 5.404, 0.897], [4.581, 8.073, 2.43], [0.006, 10.596, 1.318], [1.095, 3.814, 2.49], [7.842, 10.522, 5.814], [5.619, 7.622, 11.184], [9.461, 1.43, 5.413], [1.196, 1.238, 11.038], [0.015, 3.559, 9.963], [1.195, 0.616, 3.668], [3.393, 3.857, 3.944], [4.478, 5.582, 1.309], [6.626, 1.492, 4.842]], "O": [[2.72, 7.563, 0.441], [4.427, 6.116, 8.036], [10.266, 7.867, 2.473], [7.408, 1.023, 0.196], [1.394, 9.831, 10.527], [4.821, 2.442, 9.738], [2.732, 10.937, 0.926], [3.987, 11.184, 9.44], [5.006, 10.973, 7.031], [9.576, 7.634, 7.989], [4.239, 7.3, 5.569], [5.38, 4.762, 10.503], [4.192, 0.804, 3.185], [9.476, 4.052, 6.748], [9.522, 5.306, 9.898], [7.302, 5.806, 8.453], [7.401, 8.72, 1.622], [1.79, 4.928, 7.968], [1.227, 5.255, 4.848], [7.786, 10.187, 9.626], [10.787, 10.04, 4.067], [10.45, 10.699, 7.905], [0.664, 8.703, 6.431], [0.518, 2.074, 6.996], [1.581, 9.314, 3.094], [7.23, 3.245, 2.361], [4.771, 2.725, 0.983], [5.347, 9.643, 4.47], [9.978, 1.234, 10.286], [5.24, 10.102, 0.87], [10.067, 8.689, 10.678], [2.922, 3.832, 10.727], [3.903, 2.992, 7.137], [8.255, 0.011, 3.288], [9.439, 7.219, 4.918], [7.579, 2.333, 8.917], [6.682, 6.889, 3.958], [6.208, 4.561, 5.731], [7.27, 5.631, 0.598], [2.483, 11.381, 7.274], [0.472, 6.351, 10.035], [2.361, 6.348, 2.799]], "Si": [[4.462, 3.403, 10.98], [2.05, 4.794, 3.452], [11.178, 2.164, 10.991], [5.844, 8.601, 1.185], [3.671, 10.501, 7.965], [1.236, 11.072, 0.211], [3.522, 6.893, 1.728], [10.909, 4.009, 1.934], [5.71, 5.97, 0.221], [8.084, 0.528, 4.912], [0.484, 10.635, 2.981], [10.958, 5.073, 10.67]], "Y": [[3.667, 9.418, 10.721], [3.59, 10.179, 2.827], [8.543, 9.584, 7.701]]}}, "structure_relaxed_by_dft": {"cubic_cell_side_angstrom": 11.397, "positions_angstrom": {"Al": [[4.682, 7.747, 7.319], [5.214, 7.906, 4.202], [6.131, 9.947, 6.053]], "La": [[0.328, 7.571, 4.471], [8.269, 3.189, 0.036], [9.719, 1.836, 7.94], [2.526, 2.022, 1.806], [2.179, 2.327, 8.735], [5.49, 4.54, 3.179], [10.838, 5.39, 7.707], [6.069, 3.942, 8.099], [0.424, 11.006, 6.008], [0.258, 7.914, 0.774], [8.095, 7.212, 9.997], [0.204, 8.752, 8.691], [8.175, 3.37, 4.811], [8.543, 9.112, 3.719], [8.795, 6.056, 2.541], [6.199, 0.517, 9.658], [2.882, 5.936, 9.757], [3.317, 5.065, 6.191], [6.344, 1.054, 2.31], [9.112, 10.702, 0.156], [7.602, 6.52, 6.274], [0.096, 2.669, 4.669], [4.316, 1.427, 5.439]], "N": [[3.552, 8.862, 8.31], [9.945, 4.196, 3.359], [6.402, 8.418, 7.038], [10.405, 2.6, 1.037], [10.648, 5.36, 0.882], [4.578, 8.107, 2.414], [11.37, 10.566, 1.306], [1.109, 3.819, 2.469], [7.873, 10.468, 5.773], [5.604, 7.634, 11.153], [9.479, 1.411, 5.382], [1.19, 1.216, 10.987], [11.375, 3.525, 9.937], [1.243, 0.564, 3.651], [3.399, 3.861, 3.935], [4.467, 5.601, 1.316], [6.636, 1.466, 4.832]], "O": [[2.708, 7.573, 0.437], [4.408, 6.121, 8.029], [10.219, 7.818, 2.48], [7.381, 1.03, 0.208], [1.361, 9.786, 10.497], [4.788, 2.457, 9.706], [2.698, 10.904, 0.924], [3.849, 11.258, 9.389], [5.119, 11.006, 7.104], [9.532, 7.622, 7.974], [4.238, 7.273, 5.541], [5.361, 4.772, 10.484], [4.178, 0.843, 3.147], [9.437, 4.011, 6.77], [9.495, 5.307, 9.834], [7.259, 5.792, 8.443], [7.387, 8.78, 1.595], [1.779, 4.921, 7.96], [1.227, 5.247, 4.842], [7.748, 10.177, 9.622], [10.76, 9.998, 4.059], [10.436, 10.655, 7.906], [0.67, 8.659, 6.433], [0.54, 2.034, 6.999], [1.549, 9.237, 3.038], [7.247, 3.29, 2.365], [4.792, 2.723, 0.983], [5.288, 9.683, 4.495], [9.938, 1.201, 10.287], [5.224, 10.14, 0.825], [10.004, 8.635, 10.692], [2.896, 3.815, 10.77], [3.89, 2.969, 7.099], [8.252, 11.37, 3.249], [9.463, 7.123, 4.957], [7.559, 2.308, 8.922], [6.693, 6.951, 3.942], [6.212, 4.558, 5.713], [7.261, 5.633, 0.596], [2.592, 11.347, 7.049], [0.483, 6.338, 10.031], [2.349, 6.357, 2.795]], "Si": [[4.457, 3.413, 10.963], [2.057, 4.794, 3.442], [11.146, 2.138, 10.971], [5.825, 8.636, 1.159], [3.704, 10.513, 7.914], [1.204, 11.034, 0.198], [3.516, 6.917, 1.729], [10.889, 3.981, 1.929], [5.698, 5.988, 0.228], [8.102, 0.502, 4.877], [0.477, 10.585, 2.959], [10.916, 5.052, 10.628]], "Y": [[3.634, 9.433, 10.671], [3.532, 10.197, 2.84], [8.514, 9.57, 7.703]]}}, "run_times": ["melt and quench on the learned potential PET-MAD-S 1.6 (with VASP's single points, to correct its pressure), 6 runs (98 to 100 atoms): 3,580 to 7,644 s each on 4 vCPUs (AMD EPYC, Intel Xeon).", "r²SCAN+rVV10 relaxation in VASP, 6 runs (98 to 100 atoms): 480 to 1,465 s each on 16 vCPUs (AMD EPYC).", "r²SCAN response to a field in VASP, 4 runs (98 to 100 atoms): 3,317 to 4,827 s each on 16 vCPUs (AMD EPYC).", "r²SCAN+rVV10 force constants in VASP, 4 runs (98 to 100 atoms): 808 to 1,313 s each on 16 vCPUs (AMD EPYC, Intel Xeon).", "r²SCAN+rVV10 elastic constants in VASP, 6 runs (98 to 100 atoms): 1,027 to 2,717 s each on 16 vCPUs (AMD EPYC, Intel Xeon).", "HSE06 levels in VASP, 4 runs (98 to 100 atoms): 393 to 558 s each on 16 vCPUs (AMD EPYC, Intel Xeon).", "r²SCAN optical spectrum in VASP, 4 runs (98 to 100 atoms): 859 to 2,112 s each on 16 vCPUs (AMD EPYC, Intel Xeon)."]}